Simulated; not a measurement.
{"formula": "SrPtAs2", "space_group": "Cmcm", "property": "plasma frequency and Fermi velocity", "method": {"name": "r²SCAN", "program": "The DFT code and BoltzTraP2 26.3.1", "known_error": "In our tests on 28 metals, its plasma frequencies missed the measured ones by 13% in the median and were mostly too high, most of all in the magnets Fe and FeSn, at 1.7 and 2.6 times the measured."}, "notes": ["BoltzTraP2 interpolated the bands from 523 irreducible k-points. The sums over the Fermi surface are at 300 K, without spin–orbit coupling. The plasma frequency is Drude's, unscreened. All electrons are taken to have one mean free path λ, which isn't calculated. Correlations that make electrons heavier are left out."], "values": {"plasma_frequency_eV": 4.45, "rms_fermi_velocity_1e5_m_per_s": 7.74, "resistivity_times_mean_free_path_1e-16_ohm_m2": 19.9, "lowest_plasma_frequency_eV": 2.65, "highest_plasma_frequency_eV": 5.6, "resistivity_times_mean_free_path_along_best_axis_1e-16_ohm_m2": 14.2, "resistivity_times_mean_free_path_along_worst_axis_1e-16_ohm_m2": 45.3}, "structure": {"cell": {"a": 4.503, "b": 16.788, "c": 4.677}, "sites": [["Sr", "4c", 0, 0.1055, 0.25], ["Pt", "4c", 0, 0.3151, 0.25], ["As", "4c", 0, 0.4646, 0.25], ["As", "4c", 0, 0.7461, 0.25]], "relaxed_in": "r²SCAN", "starting_structure": "a calculated one from the Alexandria database"}, "ground_state": {"method": "r²SCAN", "program": "dft", "energy_above_hull_meV_per_atom": 66, "magnetic_order": "none"}, "notes_on_the_results": {"notes": ["The plasma frequency is 5.60 eV along c, 4.60 along a and 2.65 along b, with a root mean square of 4.45. On their own k-mesh, these sums have 0.28 states per eV and atom at the Fermi level.", "The resistivity times λ is 14.2 × 10⁻¹⁶ Ω m² along c, 17.2 along a and 45.3 along b, with a harmonic mean of 19.9."]}, "run_times": {"this_property": ["r²SCAN single point with band energies (8 atoms, 280 k-points, bands at 84 k-points): 29 s on 4 vCPUs (AMD EPYC).", "r²SCAN single point with band energies, 4 runs (8 atoms, 280 k-points): from 9 s (bands at 204 k-points) to 16 s (bands at 320 k-points) on 16 vCPUs (AMD EPYC), summing to 53 s.", "BoltzTraP2, band interpolation and Boltzmann transport, 3 runs (8 atoms, 4 bands): from 6 s (84 irreducible k-points) to 8 s (523 irreducible k-points) on 4 vCPUs (AMD EPYC), summing to 21 s.", "Together these used 17 vCPU-minutes."]}}